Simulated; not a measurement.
{"formula": "TbCl2F", "space_group": "C2/c", "property": "Seebeck coefficient against doping and temperature", "of": {"carriers": "holes"}, "method": {"name": "Boltzmann equation at a constant relaxation time, on HSE06's bands without spin–orbit coupling, as our own script fitted them to its levels and r²SCAN's", "program": "Our DFT code and BoltzTraP2 26.3.1", "known_error": "In our only tests with gaps over 1 eV in r²SCAN, on three oxides and TiCoSb, whose gaps reach 2.2 eV, it fell short of all 14 measured coefficients, typically by a third. Those tests were with spin–orbit coupling."}, "notes": ["BoltzTraP2 interpolated the bands from 387 k-points that symmetry leaves distinct, and misses further points near the edges by about 1 meV.", "Each mass is that of one parabolic band with as many holes and the same conductivity or Seebeck coefficient.", "While one sign of carrier conducts, the coefficient depends on how the relaxation time changes with energy, and not on its length. The second set of values has scattering in proportion to the density of states, which in doped crystals missed measurements by more, nearly always falling short, and sometimes had the wrong sign.", "Doping only moves the Fermi level in the static crystal's bands, which is crude at 10²¹ per cm³. Phonon drag and polarons are left out, and whether the crystal can be so doped or so heated isn't calculated.", "The remaining notes are on the crystal's structure and ground state.", "Tb is calculated as trivalent, with its 4f electrons held in the core, so their moment and levels are left out. Its PAW file is pslibrary's, regenerated with an added f projector that was set by agreement with VASP.", "Tb's filled 4f level can really lie above the anions' bands, and narrow the gap greatly.", "The gap in r²SCAN is usually too narrow, unless a real 4f level lies inside it."], "caution": "Some of these results are doubtful; see the notes after them.", "structure": {"cell": {"a": 8.884, "b": 5.808, "c": 6.827, "beta": 109.79}, "sites": [["Tb", "4e", 0, 0.2316, 0.25], ["Cl", "8f", 0.1896, 0.4732, 0.6059], ["F", "4a", 0, 0, 0]], "relaxed_in": "r²SCAN", "starting_structure": "a calculated one from the Materials Project"}, "values": {"net_doping_per_cm3": [1e+18, 1e+19, 1e+20, 1e+21], "seebeck_coefficient_microvolt_per_K": {"300 K": [682, 484, 289, 119], "600 K": [768, 569, 372, 182], "900 K": [812, 614, 416, 221]}, "seebeck_coefficient_with_scattering_by_density_of_states_microvolt_per_K": {"300 K": [621, 423, 230, 79], "600 K": [720, 522, 325, 144], "900 K": [771, 572, 375, 184]}, "seebeck_coefficient_by_axis_microvolt_per_K": {"best conducting": {"300 K": [685, 487, 293, 122], "600 K": [769, 571, 373, 182], "900 K": [810, 611, 413, 217]}, "second": {"300 K": [642, 444, 248, 76], "600 K": [745, 547, 351, 178], "900 K": [835, 637, 440, 260]}, "third": {"300 K": [714, 516, 318, 118], "600 K": [771, 573, 374, 178], "900 K": [824, 626, 428, 235]}}, "conductivity_over_relaxation_time_1e18_per_ohm_m_s": {"300 K": [0.015, 0.15, 1.5, 13], "600 K": [0.012, 0.12, 1.2, 11], "900 K": [0.01, 0.1, 1.0, 9.6]}, "conductivity_over_relaxation_time_by_axis_1e18_per_ohm_m_s": {"best conducting": {"300 K": [0.04, 0.4, 3.9, 35], "600 K": [0.032, 0.32, 3.2, 30], "900 K": [0.027, 0.27, 2.7, 25]}, "second": {"300 K": [0.0046, 0.046, 0.44, 2.7], "600 K": [0.0027, 0.027, 0.27, 2.2], "900 K": [0.0023, 0.023, 0.23, 2.1]}, "third": {"300 K": [0.0018, 0.018, 0.19, 1.9], "600 K": [0.0016, 0.016, 0.16, 1.5], "900 K": [0.0014, 0.014, 0.14, 1.3]}}, "fermi_level_below_the_valence_band_top_eV": {"300 K": [-0.14, -0.08, -0.02, 0.06], "600 K": [-0.35, -0.23, -0.11, 0.03], "900 K": [-0.57, -0.39, -0.21, -0.02]}, "conductivity_mass_in_electron_masses": {"300 K": [1.8, 1.8, 1.9, 2.2], "600 K": [2.3, 2.3, 2.3, 2.5], "900 K": [2.7, 2.7, 2.8, 2.9]}, "seebeck_mass_in_electron_masses": {"300 K": [4.3, 4.3, 4.3, 4.5], "600 K": [4.2, 4.2, 4.2, 4.1], "900 K": [3.9, 3.9, 3.9, 3.8]}, "highest_power_factor_over_relaxation_time_1e10_W_per_m_K2_s": {"300 K": 19, "600 K": 37, "900 K": 47}, "doping_at_that_power_factor_per_cm3": {"300 K": 6e+20, "600 K": 1e+21, "900 K": 1e+21}, "seebeck_coefficient_at_that_power_factor_microvolt_per_K": {"300 K": 149, "600 K": 182, "900 K": 221}, "gap_of_these_bands_eV": 6.3}, "ground_state": {"method": "r²SCAN", "program": "our DFT code", "energy_above_hull_meV_per_atom": 2, "magnetic_order_without_4f_moments": "none"}, "notes_on_the_results": {"notes": ["The bands are r²SCAN's, corrected by a fit to HSE06's own levels at 60 k-points. Near the edges the fit misses a point that is left out of it by about 3 meV, on average.", "The bands have a gap of 6.30 eV, against a gap of 5.40 eV in r²SCAN. The 4f electrons of Tb are held in the core. That leaves out their moments, which would scatter the carriers, and their levels, which may lie in the gap and trap them.", "Within 0.3 eV of their top, the valence bands have maxima at the zone-boundary point k = (1, 0, 0) (one valley), at Γ (one valley, 0.14 eV lower) and at the zone-boundary point k = (1, 0, 0) (one valley, 0.24 eV lower). Here k is in the reciprocal axes of the conventional cell. Valleys with a barrier of under 15 meV between them count as one.", "These bands leave out spin–orbit coupling, which our DFT code can't give with the PAW files that we made to hold 4f in the core. It would change the coefficient wherever it splits or moves a band's edge. In VASP's r²SCAN, the bands have a gap of 5.40 eV with it, and a gap of 5.43 eV without.", "The values without an axis are for grains of all orientations side by side. In so low a symmetry the axes are the conductivity's principal ones, which are found anew at each doping and temperature. It can conduct under 5% as well along the third as it does at best, so the coefficient there is of little use.", "The highest power factor is sought among the dopings of 10¹⁷ to 10²¹ per cm³ that give the coefficient the carriers' own sign, and leave the Fermi level within 0.5 eV of the gap. At 600 and 900 K it is still rising at one of those limits."]}, "run_times": {"this_property": ["Our DFT code, r²SCAN single point with band energies, 5 runs (8 atoms, 72 k-points): from 8 s (bands at 12 k-points) to 25 s (bands at 72 k-points) on 4 vCPUs (Intel Xeon), summing to 78 s.", "Our DFT code, r²SCAN single point with band energies (8 atoms, 72 k-points, bands at 266 k-points): 15 s on 16 vCPUs (Intel Xeon).", "Gaussian-process model of a hybrid's correction to the bands, 3 runs: 2 to 3 s each on 4 vCPUs (AMD EPYC), summing to 7 s.", "Our DFT code, HSE06 single point with band energies, 2 runs (8 atoms, 30 k-points, light settings): 88 s (bands at 20 k-points) and 1.9 min (bands at 28 k-points) on 16 vCPUs (Intel Xeon).", "BoltzTraP2, band interpolation and Boltzmann transport (8 atoms, 11 bands, 387 irreducible k-points): 6 s on 4 vCPUs (AMD EPYC).", "BoltzTraP2, band interpolation and search for valleys (8 atoms, 11 bands, 387 irreducible k-points): 4 s on 4 vCPUs (AMD EPYC).", "Together these used 64 vCPU-minutes."]}}